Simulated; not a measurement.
{"formula": "Sr2Ni4InSn3", "space_group": "P-4m2", "property": "electric field gradients and quadrupole couplings", "method": {"name": "r²SCAN", "program": "our DFT code", "known_error": "In our tests on 74 crystals, 83 quadrupole couplings of various elements lay typically 10% from the measured ones, and within 25% four times in five, though small ones can be far off."}, "notes": ["The gradients are for atoms at rest. Vzz is the tensor's principal value of largest size. A coupling is the size of eQVzz/h, for the isotope's tabulated quadrupole moment Q (Stone, IAEA, INDC(NDS)-0833, 2021). A site's number counts its element's sites in the structure's order.", "Spin–orbit coupling is left out, which can move the gradients at and beside In and Sn. In our tests it moved some heavy elements' by next to nothing, and Bi's in Bi₂Se₃ by over half."], "caution": "Some of these results are doubtful; see the notes after them.", "structure": {"cell": {"a": 4.499, "c": 10.256}, "sites": [["Sr", "2g", 0, 0.5, 0.2411], ["Ni", "1a", 0, 0, 0], ["Ni", "1b", 0.5, 0.5, 0], ["Ni", "2g", 0, 0.5, 0.6303], ["In", "1c", 0.5, 0.5, 0.5], ["Sn", "1d", 0, 0, 0.5], ["Sn", "2g", 0, 0.5, 0.8812]], "relaxed_in": "r²SCAN", "starting_structure": "a calculated one from the Alexandria database"}, "values": {"sites": {"Sr": {"Vzz_1e21_V_per_m2": 1.16, "asymmetry": 0.23, "isotope": "87Sr", "quadrupole_coupling_size_MHz": 8.59, "highest_NQR_line_MHz": 1.43}, "Ni1": {"Vzz_1e21_V_per_m2": 0.51, "asymmetry": 0.0, "isotope": "61Ni", "quadrupole_coupling_size_MHz": 1.99, "highest_NQR_line_MHz": 0.994}, "Ni2": {"Vzz_1e21_V_per_m2": 0.69, "asymmetry": 0.0, "isotope": "61Ni", "quadrupole_coupling_size_MHz": 2.72, "highest_NQR_line_MHz": 1.36}, "Ni3": {"Vzz_1e21_V_per_m2": 1.43, "asymmetry": 0.06, "isotope": "61Ni", "quadrupole_coupling_size_MHz": 5.62, "highest_NQR_line_MHz": 2.81}, "In": {"Vzz_1e21_V_per_m2": -2.9, "asymmetry": 0.0, "Vzz_axis": "along c", "isotope": "115In", "quadrupole_coupling_size_MHz": 54.1, "highest_NQR_line_MHz": 9.02}, "Sn1": {"Vzz_1e21_V_per_m2": -8.74, "asymmetry": 0.0}, "Sn2": {"Vzz_1e21_V_per_m2": 0.53, "asymmetry": 0.5}}}, "ground_state": {"method": "r²SCAN", "program": "our DFT code", "energy_above_hull_meV_per_atom": 36, "magnetic_order": "none"}, "notes_on_the_results": {"notes": ["By Löwdin's projections, In's p orbital along the axis of Vzz holds 0.83 electrons, and the two across it 0.71 each on average. These counts move charge from anions to cations, so they compare only between sites with like neighbours, and to about 0.03 electron. In our tests an imbalance of under 0.2 electron followed the gradient poorly.", "The gradient at Ni1, Ni2 and Ni3 is less sure than the known error says. In our repeats of gradients over 0.3 × 10²¹ V/m² that passed our other checks, our DFT code's and VASP's sizes differed by over a quarter at 17 of 48 sites of Ni and 12 of 44 of Ir, against 4% of all others.", "At Sr, Ni1, Ni2, Ni3, Sn1 and Sn2, a coarser mesh of k-points may change the gradient by up to a quarter, or by 0.04 × 10²¹ V/m² where it is small."]}, "run_times": {"this_property": ["Our DFT code, r²SCAN single point with electric field gradients, 2 runs (10 atoms): 25 s (968 k-points) and 45 s (1,960 k-points) on 16 vCPUs (AMD EPYC).", "Our DFT code, r²SCAN single point (10 atoms, 432 k-points): 59 s on 4 vCPUs (AMD EPYC).", "Together these used 23 vCPU-minutes."]}}